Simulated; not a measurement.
{"formula": "C6H12CaO14P2", "space_group": "P-1", "property": "refractive index and optical absorption", "method": {"name": "r²SCAN+rVV10 by independent particles, moved to HSE06's gap, without excitons, local fields, phonons or spin–orbit coupling", "program": "dft", "known_error": "In our tests on 54 crystals with direct gaps over 1.2 eV, it missed the refractive index measured below the gap by 3% on average, while Abbe numbers were about a quarter too high, and absorption near the edge was often only half the measured."}, "notes": ["Local fields would lower the index and the absorption most for light polarised perpendicular to its chains.", "Coordinates of k are in the reciprocal axes of the conventional cell.", "The remaining notes are on the crystal's structure and ground state.", "The gap in r²SCAN+rVV10 is typically 20 to 30% too narrow, by our tests."], "values": {"refractive_index_at_long_wavelengths": 1.61, "electronic_permittivity": 2.61, "refractive_index_at_589_nm": 1.64, "refractive_index_at_589_nm_by_polarisation": {"at 34° from c": 1.52, "at 39° from a": 1.6, "at 17° from b": 1.78}, "birefringence_at_long_wavelengths": 0.236, "birefringence_at_589_nm": 0.265, "abbe_number": 37, "onset_of_direct_absorption_at_1_per_μm_eV": 4.8, "onset_above_band_gap_eV": 0.06, "onset_of_direct_absorption_at_10_per_μm_eV": 4.84, "direct_absorption_at_589_nm_per_μm": 0, "efficiency_of_an_ideal_solar_cell_0.5_μm_thick_by_direct_absorption_percent": 0.0}, "structure": {"cell": {"a": 5.369, "b": 5.566, "c": 11.431, "alpha": 82.79, "beta": 86.62, "gamma": 85.11}, "sites": [["Ca", "1a", 0, 0, 0], ["H", "2i", 0.0229, 0.0551, 0.6044], ["H", "2i", 0.2432, 0.0128, 0.2893], ["H", "2i", 0.2581, 0.185, 0.7655], ["H", "2i", 0.4061, 0.802, 0.8154], ["H", "2i", 0.4495, 0.1596, 0.866], ["H", "2i", 0.4918, 0.7077, 0.4874], ["C", "2i", 0.0042, 0.6893, 0.6681], ["C", "2i", 0.0787, 0.077, 0.339], ["C", "2i", 0.2285, 0.6035, 0.5985], ["P", "2i", 0.2791, 0.4672, 0.1462], ["O", "2i", 0.0987, 0.5001, 0.2642], ["O", "2i", 0.1769, 0.2907, 0.0784], ["O", "2i", 0.2978, 0.7259, 0.0924], ["O", "2i", 0.2903, 0.3841, 0.5988], ["O", "2i", 0.3079, 0.0821, 0.837], ["O", "2i", 0.3481, 0.776, 0.5378], ["O", "2i", 0.4587, 0.6294, 0.8049]], "relaxed_in": "r²SCAN+rVV10", "starting_structure": "a measured one from the Crystallography Open Database"}, "ground_state": {"method": "r²SCAN+rVV10", "program": "dft", "energy_above_hull_meV_per_atom": 133, "magnetic_order": "none"}, "notes_on_the_results": {"notes": ["Every transition is moved up by 1.01 eV, which makes the least direct gap 4.79 eV, as in HSE06. The band gap in HSE06 is 4.73 eV, and without phonons nothing is absorbed between the two.", "The transition across r²SCAN+rVV10's least direct gap, at the zone-boundary point k = (0.5, 0, 0), is forbidden or nearly so: its Kane energy 2|p|²/m is under 0.01 eV. No transition at that point up to 3.0 eV higher has a mean Kane energy of 1 eV. But absorption is strong just above that gap, so the transition across the least direct gap doesn't describe the edge.", "Some polarisation reaches 1 per μm at 4.79 eV, and at 5.79 eV all of them do, a spread of 0.99 eV. The first polarisation lies at 36° from b and the last at 23° from c, 82° apart. In between, the strongest absorption falls back to 1.9 per μm, at 5.68 eV.", "Up to 12 eV, the mean ε₂, smoothed, has peaks of 1.9 at 5.0 eV, 1.2 at 7.1 eV, 1.2 at 8.4 eV and 2.0 at 10.5 eV.", "The onsets share the error of HSE06's gap. In our tests on crystals other than halides to which it gave 4 to 6 eV, HSE06 missed 14 measured band gaps by 0.4 eV on average, nearly always too narrow, and 28 edges of absorption by as much, either way.", "The remaining notes are on the crystal's structure and ground state.", "Its volume ends 7% smaller than in the measured structure from which it began. The calculation leaves out thermal and zero-point expansion."]}, "run_times": {"this_property": ["HSE06 single point with band energies (35 atoms, 16 k-points, bands at 6 k-points): 22 s on 16 vCPUs (AMD EPYC).", "r²SCAN+rVV10 single point with independent-particle optics, 2 runs (35 atoms, 60 k-points): 20 s (1 k-point for the optics, 58 empty bands) and 3.9 min (89 empty bands) on 16 vCPUs (AMD EPYC).", "Together these used 74 vCPU-minutes."]}}